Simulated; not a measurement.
{"formula": "SeS2", "space_group": "P1", "property": "Seebeck coefficient against doping and temperature", "of": {"carriers": "holes"}, "method": {"name": "Boltzmann equation at a constant relaxation time, on r²SCAN's bands with spin–orbit coupling and without rVV10", "program": "The DFT code and BoltzTraP2 26.3.1", "known_error": "In our only tests with gaps over 1 eV in r²SCAN, on three oxides and TiCoSb, whose gaps reach 2.2 eV, it fell short of all 14 measured coefficients, typically by a third."}, "notes": ["BoltzTraP2 interpolated the bands from 537 k-points that symmetry leaves distinct, and misses further points near the edges by about 1 meV.", "Each mass is that of one parabolic band with as many holes and the same conductivity or Seebeck coefficient.", "The values without an axis are for grains of all orientations side by side. In so low a symmetry the axes are the conductivity's principal ones, which are found anew at each doping and temperature.", "While one sign of carrier conducts, the coefficient depends on how the relaxation time changes with energy, and not on its length. The second set of values has scattering in proportion to the density of states, which in doped crystals missed measurements by more, nearly always falling short, and sometimes had the wrong sign.", "Doping only moves the Fermi level in the static crystal's bands, which is crude at 10²¹ per cm³. Phonon drag and polarons are left out, and whether the crystal can be so doped or so heated isn't calculated.", "The remaining notes are on the crystal's structure and ground state.", "The gap in r²SCAN+rVV10 is typically 20 to 30% too narrow, by our tests."], "caution": "Some of these results are doubtful; see the notes after them.", "structure": {"cell": {"a": 4.532, "b": 6.285, "c": 6.257, "alpha": 78.89, "beta": 88.56, "gamma": 69.65}, "sites": [["Se", "1a", 0, 0, 0], ["Se", "1a", 0.0176, 0.0066, 0.3744], ["S", "1a", 0.1636, 0.3077, 0.3815], ["S", "1a", 0.5703, 0.2996, 0.8747], ["S", "1a", 0.7155, 0.5695, 0.7451], ["S", "1a", 0.752, 0.5701, 0.4123]], "relaxed_in": "r²SCAN+rVV10", "starting_structure": "a calculated one from the Alexandria database"}, "values": {"net_doping_per_cm3": [1e+18, 1e+19, 1e+20, 1e+21], "seebeck_coefficient_microvolt_per_K": {"300 K": [625, 427, 236, 75], "600 K": [712, 514, 318, 137], "900 K": [762, 564, 366, 178]}, "seebeck_coefficient_with_scattering_by_density_of_states_microvolt_per_K": {"300 K": [553, 357, 180, 52], "600 K": [659, 461, 268, 94], "900 K": [710, 512, 316, 130]}, "seebeck_coefficient_by_axis_microvolt_per_K": {"best conducting": {"300 K": [622, 424, 234, 71], "600 K": [706, 508, 311, 126], "900 K": [751, 552, 355, 164]}, "second": {"300 K": [630, 432, 241, 81], "600 K": [724, 526, 330, 154], "900 K": [780, 582, 385, 197]}, "third": {"300 K": [627, 430, 237, 74], "600 K": [713, 514, 318, 140], "900 K": [766, 568, 371, 185]}}, "conductivity_over_relaxation_time_1e18_per_ohm_m_s": {"300 K": [0.016, 0.16, 1.6, 14], "600 K": [0.014, 0.14, 1.4, 13], "900 K": [0.013, 0.13, 1.3, 12]}, "conductivity_over_relaxation_time_by_axis_1e18_per_ohm_m_s": {"best conducting": {"300 K": [0.028, 0.28, 2.8, 24], "600 K": [0.025, 0.25, 2.5, 22], "900 K": [0.022, 0.22, 2.1, 19]}, "second": {"300 K": [0.013, 0.13, 1.3, 12], "600 K": [0.013, 0.13, 1.3, 13], "900 K": [0.013, 0.13, 1.3, 13]}, "third": {"300 K": [0.0063, 0.063, 0.62, 5.2], "600 K": [0.0057, 0.057, 0.56, 5.1], "900 K": [0.0052, 0.052, 0.52, 4.9]}}, "undoped_seebeck_coefficient_microvolt_per_K": {"900 K": -358}, "undoped_seebeck_coefficient_with_scattering_by_density_of_states_microvolt_per_K": {"900 K": -748}, "undoped_seebeck_coefficient_by_axis_microvolt_per_K": {"best conducting": {"900 K": -653}, "second": {"900 K": 186}, "third": {"900 K": 49}}, "undoped_conductivity_over_relaxation_time_1e18_per_ohm_m_s": {"900 K": 0.00019}, "undoped_conductivity_over_relaxation_time_by_axis_1e18_per_ohm_m_s": {"best conducting": {"900 K": 0.00036}, "second": {"900 K": 0.00016}, "third": {"900 K": 5e-05}}, "undoped_carriers_of_each_sign_per_cm3": {"900 K": 4700000000000000.0}, "fermi_level_below_the_valence_band_top_eV": {"300 K": [-0.12, -0.06, 0.01, 0.12], "600 K": [-0.3, -0.18, -0.06, 0.11], "900 K": [-0.5, -0.32, -0.14, 0.07]}, "conductivity_mass_in_electron_masses": {"300 K": [1.8, 1.8, 1.8, 2.0], "600 K": [1.9, 1.9, 2.0, 2.1], "900 K": [2.1, 2.1, 2.2, 2.3]}, "seebeck_mass_in_electron_masses": {"300 K": [2.8, 2.8, 2.8, 2.6], "600 K": [2.7, 2.7, 2.7, 2.7], "900 K": [2.7, 2.7, 2.7, 2.6]}, "highest_power_factor_over_relaxation_time_1e10_W_per_m_K2_s": {"300 K": 11, "600 K": 25, "900 K": 39}, "doping_at_that_power_factor_per_cm3": {"300 K": 3e+20, "600 K": 8e+20, "900 K": 1e+21}, "seebeck_coefficient_at_that_power_factor_microvolt_per_K": {"300 K": 149, "600 K": 150, "900 K": 178}, "gap_of_these_bands_eV": 1.74}, "ground_state": {"method": "r²SCAN+rVV10", "program": "dft", "energy_above_hull_meV_per_atom": 45, "magnetic_order": "none"}, "notes_on_the_results": {"notes": ["The bands have a gap of 1.74 eV, against a gap of 1.77 eV without spin–orbit coupling.", "Within 0.3 eV of their top, the valence bands have maxima at a point near k = (0.44, 0.35, 0.03) (2 valleys, in one spin–orbit branch), at the zone-boundary point k = (0.5, 0.5, 0) (one valley, in one spin–orbit branch, 0.02 eV lower) and at the zone-boundary point k = (0.5, 0, 0) (one valley, 0.17 eV lower). Here k is in the reciprocal axes of the conventional cell. Valleys with a barrier of under 15 meV between them count as one. Where the coupling parts the spins, a valley that is named for a point may lie beside it.", "The undoped values hang on the gap, and the coefficient above all on the assumption that electrons and holes have the same relaxation time. At 900 K they hold only for a perfect crystal, since a real one's defects can outnumber so few carriers. At 900 K the coefficient can be tens of μV/K off, since the sums count no state over 18 kT from the Fermi level. At 300 and 600 K the gap is too wide for the sums to give them.", "The highest power factor is sought among the dopings of 10¹⁷ to 10²¹ per cm³ that give the coefficient the carriers' own sign, and leave the Fermi level within 0.5 eV of the gap. At 900 K it is still rising at one of those limits."]}, "run_times": {"this_property": ["r²SCAN single point, 2 runs (6 atoms): 8 s (60 k-points) and 18 s (240 k-points) on 4 vCPUs (AMD EPYC).", "r²SCAN single point with band energies (6 atoms, 60 k-points, bands at 214 k-points): 9 s on 16 vCPUs (AMD EPYC).", "r²SCAN single point with band energies, 2 runs (6 atoms, 60 k-points): 6 s (bands at 15 k-points) and 12 s (bands at 75 k-points) on 4 vCPUs (AMD EPYC).", "r²SCAN+SOC single point with band energies, 3 runs (6 atoms, 60 k-points): from 20 s (bands at 122 k-points) to 30 s (bands at 303 k-points) on 16 vCPUs (AMD EPYC), summing to 74 s.", "BoltzTraP2, band interpolation and Boltzmann transport (6 atoms, 14 bands, 537 irreducible k-points): 13 s on 4 vCPUs (AMD EPYC).", "BoltzTraP2, band interpolation and search for valleys (6 atoms, 14 bands, 537 irreducible k-points): 8 s on 4 vCPUs (AMD EPYC).", "Together these used 26 vCPU-minutes."]}}